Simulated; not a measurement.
{"formula": "YIr2Al5", "space_group": "Immm", "property": "Mössbauer parameters", "of": {"nucleus": "193Ir"}, "method": {"name": "r²SCAN", "program": "dft", "known_error": "These runs use's own PAW data, which differ from the ground state's."}, "notes": ["Spin–orbit coupling is left out, which can move the gradients at and beside Ir. In our tests it moved some heavy elements' by next to nothing, and Bi's in Bi₂Se₃ by over half.", "Where the asymmetry is near 1, the signs and Vzz's axis say little."], "structure": {"cell": {"a": 3.943, "b": 7.383, "c": 9.705}, "sites": [["Y", "2a", 0, 0, 0], ["Ir", "4j", 0.5, 0, 0.2522], ["Al", "2d", 0.5, 0, 0.5], ["Al", "8l", 0, 0.1884, 0.3435]], "relaxed_in": "r²SCAN", "starting_structure": "a guess, made by putting other elements into a known structure and scaling its cell"}, "values": {"sites": {"Ir": {"isomer_shift_mm_per_s": 1.32, "quadrupole_splitting_mm_per_s": 1.21, "Vzz_1e21_V_per_m2": 7.1, "asymmetry": 0.82, "Vzz_axis": "along a"}}}, "ground_state": {"method": "r²SCAN", "program": "dft", "energy_above_hull_meV_per_atom": 140, "magnetic_order": "none"}, "notes_on_the_results": {"notes": ["The parameters are for atoms at rest. Velocities are for the γ ray of 73 keV. The splitting has the sign of eQVzz, for the ground level's tabulated quadrupole moment Q of +751 mb (Stone, IAEA, INDC(NDS)-0833, 2021).", "By Löwdin's projections in the DFT code, Ir's d orbitals hold 8.27 electrons, and dxy + dx²−y² − (dxz + dyz)/2 − dz² is −0.04, with z along the axis of Vzz. These counts move charge from anions to cations, so they compare only between sites with like neighbours, and to about 0.03 electron. A positive imbalance makes Vzz more positive, but uneven p orbitals, which aren't counted, often outweigh it.", "The isomer shift is against Ir metal, from the density at the nucleus by a straight line that is fitted to the measured shifts of 7 sites. So few sites make the known error itself unsure, and five of them are complex ions, which we calculated in salts of our own choice."]}, "run_times": {"this_property": ["r²SCAN single point with electric field gradients (8 atoms, 3,600 k-points): 67 s on 4 vCPUs (Intel Xeon).", "r²SCAN single point with electric field gradients on a coarser k-mesh as a check (8 atoms, 1,536 k-points): 44 s on 4 vCPUs (Intel Xeon).", "r²SCAN single point (8 atoms, 640 k-points): 18 s on 4 vCPUs (AMD EPYC).", "Together these used 8.6 vCPU-minutes."]}}